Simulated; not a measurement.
{"formula": "CsTlTe", "space_group": "C2/m", "property": "orbital make-up of the electronic states", "method": {"name": "r²SCAN+rVV10, with Löwdin's projections of the states", "program": "our DFT code", "known_error": "In our tests on 61 crystals, our DFT code and VASP agreed within 0.05 eV on a centre and 1 point on a share nine times in ten, but another choice of orbitals often changes a share by 10 to 60% of itself, and typically moves a centre by 0.1 eV, or by 0.3 for an early metal's d and 0.7 for a metal's p."}, "notes": ["Our DFT code projects the states on free atoms' orbitals, made orthogonal by Löwdin's method, and our own script averages over energy, so counts and shares are approximate.", "A shell's centre is the mean energy of the middle 80% of its filled states, over all its element's atoms, and its marks are the means around their 10% and 90% points. Its count includes its share of the bonds, so a formally empty shell has one too.", "Energies are from the valence-band top, and states are counted down to −17 eV. A shell may have gaps between its marks, so its centre is a mean and needn't be a level. Weight in a distant band can pull a mark far out, and the centre too.", "The shares of the highest filled and the lowest empty state are means over any states that are degenerate with them. Those within 0.3 eV can differ, since a flatter band nearby can outweigh that state.", "The rest of the states lies in shells that aren't named, such as most elements' outer s, or in no orbital, as between the atoms. Most metals' empty p shells aren't projected on, so their neighbours' counts and shares take in part of that weight.", "The empty d shell of Cs isn't projected on, so the other atoms' shares take in part of that weight.", "These states are calculated without spin–orbit coupling, which would split Cs 5p, Te 5p and Tl 6p.", "The remaining notes are on the crystal's structure and ground state.", "The gap in r²SCAN+rVV10 is typically 20 to 30% too narrow, by our tests.", "With spin–orbit coupling a gap in r²SCAN+rVV10 is usually too narrow, so it needn't be nearer the real one than the gap without."], "values": {"filled_shells": {"Cs 5p": {"electrons_per_atom": 5.9, "centre_eV": -8.94, "lower_mark_eV": -9.2, "upper_mark_eV": -8.7}, "Tl 6s": {"electrons_per_atom": 1.8, "centre_eV": -5.05, "lower_mark_eV": -6.7, "upper_mark_eV": -0.8}, "Tl 6p": {"electrons_per_atom": 1.4, "centre_eV": null, "lower_mark_eV": null, "upper_mark_eV": -0.7}, "Te 5s": {"electrons_per_atom": 1.8, "centre_eV": -10.02, "lower_mark_eV": -11.2, "upper_mark_eV": -7.7}, "Te 5p": {"electrons_per_atom": 4.7, "centre_eV": -1.27, "lower_mark_eV": -3.5, "upper_mark_eV": -0.3}}, "shares_within_0.3_eV_of_the_valence_band_top_percent": {"Te 5p": 70, "Tl 6s": 19, "Tl 6p": 6, "the rest": 5}, "shares_within_0.3_eV_of_the_conduction_band_bottom_percent": {"Tl 6p": 64, "Tl 6s": 8, "Te 5s": 6, "Te 5p": 5, "the rest": 16}, "shares_of_the_highest_filled_state_percent": {"Te 5p": 74, "Tl 6s": 18, "Tl 6p": 4, "the rest": 4}, "shares_of_the_lowest_empty_state_percent": {"Tl 6p": 71, "Tl 6s": 10, "Te 5s": 4, "the rest": 14}}, "structure": {"cell": {"a": 13.519, "b": 5.003, "c": 8.561, "beta": 106.78}, "sites": [["Cs", "4i", 0.1056, 0, 0.2939], ["Tl", "4i", 0.3786, 0, 0.0756], ["Te", "4i", 0.1924, 0, 0.7534]], "relaxed_in": "r²SCAN+rVV10", "starting_structure": "a calculated one, made by putting other elements into a structure from the Materials Project or the Crystallography Open Database and relaxing it with the learned potential PET-OMat"}, "ground_state": {"method": "r²SCAN+rVV10", "program": "our DFT code", "energy_above_hull_meV_per_atom": 52, "magnetic_order": "none"}, "notes_on_the_results": {"notes": ["Part of Tl 6p lies far down, among the s bands, which pull its lower mark down to −9.9 eV, and can pull its centre too, which comes out at −2.67 eV, so neither is given as a value.", "The highest energy at which Cs 5p holds most of the states is −8.58 eV, and the next band begins 2.70 eV above that.", "The remaining notes are on the crystal's structure and ground state.", "The crystal lies 52 meV per atom above another structure of this formula, one from our own calculations in space group C2/m too but 13% smaller in volume."]}, "run_times": {"this_property": ["Our DFT code, r²SCAN+rVV10 single point with density of states (6 atoms, 108 k-points, 1,008-point k-mesh for the density of states): 28 s on 16 vCPUs (AMD EPYC)."]}}